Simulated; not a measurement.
{"formula": "UCm3O7", "space_group": "Cmcm", "property": "orbital make-up of the electronic states", "method": {"name": "r²SCAN+U (U = 1 eV on uranium), with Löwdin's projections of the states", "program": "dft", "known_error": "We haven't tested it with a U on an f shell, and without a U another choice of orbitals often changes a share by 10 to 60% of itself, and typically moves a centre by 0.1 eV, or by 0.3 for an early metal's d and 0.7 for a metal's p."}, "notes": ["The DFT code projects the states on free atoms' orbitals, made orthogonal by Löwdin's method, and our own script averages over energy, so counts and shares are approximate.", "A shell's centre is the mean energy of the middle 80% of its filled states, over all its element's atoms, and its marks are the means around their 10% and 90% points. Its count includes its share of the bonds, so a formally empty shell has one too.", "What a shell has below the lowest energy that is counted, as in the 2s bands of N, O and F, is left out, so its count can be short.", "Energies are from the valence-band top, and states are counted down to −12 eV. A shell may have gaps between its marks, so its centre is a mean and needn't be a level. Weight in a distant band can pull a mark far out, and the centre too.", "The U lowers the filled states of the shell that it acts on and raises the empty ones, so these figures depend on its size.", "In reality the 5f states of U and Cm are much changed by spin–orbit coupling and by correlation, which are left out, so their figures are only a rough guide.", "The shares of the highest filled and the lowest empty state are means over any states that are degenerate with them. Those within 0.3 eV can differ, since a flatter band nearby can outweigh that state.", "The rest of the states lies in shells that aren't named, such as most elements' outer s, or in no orbital, as between the atoms. Most metals' empty p shells aren't projected on, so their neighbours' counts and shares take in part of that weight.", "The d shells of U and Cm are wide enough to take in part of the neighbours' states, so their weight in the filled states can be too high.", "The remaining notes are on the crystal's structure and ground state.", "Nearly all the compounds of Cm from which the hull is built are copies of like elements' compounds, so a missing competing phase is likelier than usual.", "The ground state's moments on uranium are the spins alone, without the orbital moments that spin–orbit coupling brings. The real moments on uranium, and their order, may be quite different, or they may vanish.", "In our tests on UO₂, CeO₂ and CeF₃, the gap in r²SCAN+U was about 1 to 3 eV too narrow (against the measured gaps in Chen and Kaltsoyannis, J. Phys. Chem. C 126, 11426, 2022; Lukens et al., Chemical Science, 2023; and Itoh et al., Journal of Luminescence, 2009).", "With spin–orbit coupling a gap in r²SCAN+U is usually too narrow, so it needn't be nearer the real one than the gap without.", "r²SCAN+U can choose the wrong magnetic order, or give one to a crystal that really has none."], "caution": "The crystal's structure or ground state is in some doubt; see the notes after the results.", "values": {"filled_shells": {"U 6d": {"electrons_per_atom": 1.6, "centre_eV": -4.43, "lower_mark_eV": -5.4, "upper_mark_eV": -2.9}, "U 5f": {"electrons_per_atom": 2.6, "centre_eV": -1.69, "lower_mark_eV": -3.9, "upper_mark_eV": 0.0}, "Cm 6d": {"electrons_per_atom": 1.1, "centre_eV": -3.38, "lower_mark_eV": -4.7, "upper_mark_eV": -1.8}, "Cm 5f": {"electrons_per_atom": 7.1, "centre_eV": -1.27, "lower_mark_eV": -2.6, "upper_mark_eV": -0.5}, "O 2p": {"electrons_per_atom": 4.7, "centre_eV": -3.1, "lower_mark_eV": -4.7, "upper_mark_eV": -1.3}}, "shares_within_0.3_eV_of_the_valence_band_top_percent": {"Cm 5f": 39, "U 5f": 31, "O 2p": 26, "Cm 6d": 2, "the rest": 2}, "shares_within_0.3_eV_of_the_conduction_band_bottom_percent": {"U 5f": 83, "O 2p": 7, "Cm 6d": 3, "Cm 5f": 3, "U 6d": 1, "the rest": 2}, "shares_of_the_highest_filled_state_percent": {"U 5f": 42, "Cm 5f": 31, "O 2p": 24, "Cm 6d": 1, "the rest": 2}, "shares_of_the_lowest_empty_state_percent": {"U 5f": 88, "O 2p": 5, "Cm 6d": 4, "Cm 5f": 1, "the rest": 2}}, "structure": {"cell": {"a": 7.728, "b": 11.005, "c": 7.889}, "sites": [["U", "4a", 0, 0, 0], ["Cm", "4b", 0, 0.5, 0], ["Cm", "8g", 0.2332, 0.2359, 0.25], ["O", "4c", 0, 0.088, 0.25], ["O", "4c", 0, 0.3664, 0.25], ["O", "4c", 0, 0.6315, 0.25], ["O", "16h", 0.2074, 0.1241, 0.5303]], "relaxed_in": "r²SCAN+U (U = 1 eV on uranium)", "starting_structure": "a guess, made by putting other elements into another crystal's structure, with its cell estimated from like compounds, by learned potentials and a fit to DFT's volumes"}, "ground_state": {"method": "r²SCAN+U", "program": "dft", "energy_above_hull_meV_per_atom": 0, "magnetic_order": "antiferromagnetic"}, "notes_on_the_results": {"notes": ["The remaining notes are on the crystal's structure and ground state.", "The electrons with a U may settle in several states, and this is the lowest that a search found in this cell."]}, "run_times": {"this_property": ["r²SCAN+U single point with density of states (22 atoms, 4×4×4 k-mesh, 567-point k-mesh for the density of states, spin-polarised): 2.9 min on 16 vCPUs (AMD EPYC)."]}}